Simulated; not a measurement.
{"step": "SiH4* + F* → SiH3* + HF*", "covered_by": "F*, 21 in the cell, or 16.9 a nm²", "face": "tetragonal WSi₂(112)", "about": "Part of a network of reactions for the thermal atomic layer deposition of WSi2 on itself. The slab was cut from the crystal at rev-vdW-DF2's lattice (a = 3.226, c = 7.858 Å), and is 8.4 Å thick, with its lowest 57% of atoms held and Si outermost. In rev-vdW-DF2 it had the lowest surface energy of 19 endings of 9 low-index faces that aren't polar, each in its smallest cell, at chemical potentials midway between those of the film's equilibria with its two neighbouring solids. In rev-vdW-DF2's tests of this slab with Cl, CO and an adatom, a finer k-mesh than the energies' moved an energy of adsorption by up to 0.005 eV (0.3%), a wider cell (where the site was the same) by 0.04 eV (2.4%), and more held layers by 0.09 eV (5.5%), where the percentages are of those energies' mean size. Its outer atoms shift off their symmetric places, in patterns that lie within 0.02 eV a cell of one another. The film is taken to be this form of the crystal, though it may grow in another, or be amorphous.", "method": "Plane-wave PAW DFT in our DFT code. rev-vdW-DF2 made the structures and vibrations, from starts that learned potentials proposed, and r²SCAN+rVV10, optB88-vdW and RPBE are single points on those structures. optB88-vdW is close kin to rev-vdW-DF2, so their agreement shows little. RPBE has no dispersion, so it binds large fragments too weakly, to the slab and to each other. A star marks what is adsorbed. Energies are electronic, with no zero-point energy unless they say so. PET-MAD ran with D3 dispersion. The slab is W24Si60, with its lowest 48 atoms held, in a cell of 1.24 nm² by 25 Å, with a dipole correction. Its k-mesh is 2×2 shifted for structures and 3×3 for energies, which are extrapolated from a Gaussian smearing of 0.2 eV. Each energy had a search for lower electronic states. rev-vdW-DF2's also tested for a magnet, and the other methods have spin only where it found one. In a bond or a structure the slab's atoms are marked (s) and the layer's (l), and z is from the slab's highest atom under the layer alone. Atoms count as bonded within 1.22 times the sum of their covalent radii plus 0.1 Å, and hollows of different stacking aren't told apart. Wavenumbers are with the slab held still, so by the reduced mass the stretch of a bond to one of its atoms is too low, by up to about half where that atom is much the lighter. The layer is held still too, so the stretch of a heavy atom's bond to one of its light atoms can be several times too low. The layer's copies are spectators, and whatever the equation names is added to them. Every structure has that same count, which stay whole on the slab but are arranged anew, and its energy is taken against the layer alone, as its own search arranged it, which needn't be the lowest way. What is added can squeeze the spectators into the rest of a small cell, which can cost more than on a wide face at this coverage. Only a metal atom that is added, bare or in a complex, may bond to spectators, and not if one of its ligands is their like. Any other bond to one counts as another species, and so as another step. Whether such a layer would form, or last at a process's temperature, isn't tested here. Each reactant and product is at its lowest found, in a cell of its own with the whole layer. But SiH4* was sought by landing the free molecule, so a lower form may lie behind a barrier. A path may pass through such a form, and the values still count from the given one.", "the_layer_alone_in_rev-vdW-DF2": {"copies_by_their_bonds": {"F to 1 Si": 13, "F to 1 Si and 1 W": 4, "F to 2 Si": 4}, "it_rebuilds_the_face": "It moves atoms of the slab by up to about 1.4 Å."}, "search": "The learned potential PET-MAD began 18 scans and 40 guesses with the bonds half made, tried tops in 112 further arrangements of the spectators, and refined the lowest. DFT tried 1 of its lowest paths, and a lower one may exist. Moves between sites, of the spectators too, are taken to be faster than the step.", "known_errors": ["Against 15 barriers of small molecules on Ru, Rh, Ir and NiAl, derived from measurements (three are those of functionals that match molecular beams, one of them RPBE), the mean absolute error was 0.41 eV (46% of the mean size) in rev-vdW-DF2, 0.50 (55%) in r²SCAN+rVV10, 0.35 (39%) in optB88-vdW and 0.16 (18%) in RPBE. On average rev-vdW-DF2 put the 7 from the gas 0.56 eV (77%) too low, the 5 splittings on the surface 0.29 eV (31%) too low and the 3 recombinations 0.28 eV (22%) too high. In rev-vdW-DF2, 29 differences between them of over 0.2 eV (0.87 on average) were 58% off, and 86% had the right sign. So rev-vdW-DF2 missed our pass mark (0.2 eV and 25%, with differences under 50% off and 85% right in sign). RPBE met it. Trends between faces are barely tested. No measured case had a halogen, a precursor or a large ligand, or was on Mo or a silicide.", "That check is of clean faces. Among spectators only two values were checked, water's binding among O on Ru and CO's barrier to burning among O on Rh (with 0.44 of a layer, against the measured 0.5), and the mean absolute error was 0.18 eV (20% of the mean size) in rev-vdW-DF2, 0.33 (37%) in r²SCAN+rVV10, 0.18 (21%) in optB88-vdW and 0.27 (30%) in RPBE. These are too few for a pass.", "A lower arrangement may exist. A fragment that is no step's reactant has seldom had such a start.", "Of 161 random states and tops on covered faces, a search twice as long from another seed found one lower by over 0.1 eV for 29 (18%), by 1.12 eV at most, and only a higher one for 25. It found one for 1 of the 2 that had none.", "In 14 random cases with no spin in the narrower cells, VASP's r²SCAN+rVV10 gave the saddles' heights over their two ends within 0.008 eV of this program's on average (1.0% of their mean size), and 0.04 eV at worst."], "outcome": "The top is a saddle that was converged on DFT's forces, with a negative curvature along its mode. DFT relaxations from its two sides gave the structures before and after it. Those could stop at 0.05 eV/Å, so either may be a shelf and no true minimum.", "top_above_the_reactants_eV": {"covered": {"rev-vdW-DF2": 2.41, "r²SCAN+rVV10": 2.42, "optB88-vdW": 2.55, "RPBE": 3.1, "range": "0.69 eV, 26% of their mean size (0.14 eV without RPBE)"}, "clean": {"rev-vdW-DF2": 1.96, "r²SCAN+rVV10": 2.05, "optB88-vdW": 2.08, "RPBE": 2.08}}, "top_above_the_products_eV": {"covered": {"rev-vdW-DF2": 1.41, "r²SCAN+rVV10": 1.23, "optB88-vdW": 1.52, "RPBE": 2.03, "range": "0.80 eV, 52% of their mean size (0.29 eV without RPBE)"}, "clean": {"rev-vdW-DF2": 1.05, "r²SCAN+rVV10": 1.09, "optB88-vdW": 1.08, "RPBE": 1.24}}, "reaction_energy_eV": {"covered": {"rev-vdW-DF2": 1.0, "r²SCAN+rVV10": 1.19, "optB88-vdW": 1.03, "RPBE": 1.07, "range": "0.19 eV, 18% of their mean size (0.19 eV without RPBE)", "signs": "agree"}, "clean": {"rev-vdW-DF2": 0.91, "r²SCAN+rVV10": 0.95, "optB88-vdW": 1.0, "RPBE": 0.84}}, "rise_of_the_top_from_the_clean_face_eV": {"r²SCAN+rVV10": 1.32, "optB88-vdW": 1.53, "RPBE": 2.51, "signs": "agree"}, "rates": {"about": "By transition-state theory, at kT/h over the highest in free energy of the top and the two sides, with no tunnelling, diffusion or count of equivalent paths. Where two fragments meet, a constant is per site, and is to be multiplied by both coverages. The adsorbate's atoms vibrate harmonically on a rigid slab, with imaginary modes and those under 50 cm⁻¹ raised to that, which understates the entropy of what is loosely bound. They leave out the layer's own vibrations and the entropy of its arrangements.", "°C": [200, 300, 400], "forward": {"rev-vdW-DF2_zero_point_change_to_the_top_eV": -0.08, "rev-vdW-DF2_prefactor_over_the_top_at_300_°C_per_s": "7.3e+10", "log10_rate_constant_per_s": {"rev-vdW-DF2": [-13.9, -9.6, -6.6], "r²SCAN+rVV10": [-14.0, -9.7, -6.6], "optB88-vdW": [-15.5, -10.9, -7.6], "RPBE": [-21.4, -15.7, -11.8], "range": [7.5, 6.1, 5.2], "range_without_RPBE": [1.6, 1.3, 1.0]}}, "backward": {"rev-vdW-DF2_zero_point_change_to_the_top_eV": -0.12, "rev-vdW-DF2_prefactor_over_the_top_at_300_°C_per_s": "8.9e+10", "log10_rate_constant_per_s": {"rev-vdW-DF2": [-2.7, -0.4, 1.3], "r²SCAN+rVV10": [-0.8, 1.2, 2.6], "optB88-vdW": [-4.0, -1.4, 0.4], "RPBE": [-9.4, -5.9, -3.4], "range": [8.6, 7.1, 6.0], "range_without_RPBE": [3.2, 2.6, 2.2]}}}, "in_rev-vdW-DF2": {"apart": {"SiH4*": "it lies clear of the slab", "F*": "F to 1 Si", "HF*": "it lies clear of the slab", "SiH3*": "Si to 1 Si"}, "along_the_path": {"before": {"eV_against_the_top_on_the_structures_mesh": -1.65, "parting_Si1–H3_Å": 1.56, "forming_H3–F6_Å": 2.8, "bonded": "H to 1 Si; F to 1 Si"}, "top": {"eV_against_the_top_on_the_structures_mesh": 0.0, "parting_Si1–H3_Å": 1.95, "forming_H3–F6_Å": 1.19, "bonded": "Si to 1 Si; F to 1 Si"}, "after": {"eV_against_the_top_on_the_structures_mesh": -1.01, "parting_Si1–H3_Å": 2.82, "forming_H3–F6_Å": 0.94, "bonded": "Si to 1 Si"}}, "at_the_top": {"bonds_to_the_slab_Å": {"Si1–Si(s)": [2.61], "F6–Si(s)": [1.87]}, "own_bonds_Å": {"Si1–H2": 1.49, "Si1–H4": 1.49, "Si1–H5": 1.48, "H3–F6": 1.19}, "bader_charge_e": -0.2, "bader_charges_e": {"Si1": 2.0, "H2": -0.6, "H3": 0.34, "H4": -0.61, "H5": -0.59, "F6": -0.75}, "work_function_eV": {"the_layer_alone": 6.75, "with_it": 5.73}, "wavenumbers_cm-1": "946i 104 133 181 210 243 324 385 475 567 786 816 898 924 1029 2163 2204 2225", "to_the_nearest_spectators_Å": ["F6–F(l) 2.35", "F6–F(l) 2.40", "F6–F(l) 2.65"], "structure_Å": "Si1 0.00 0.00 1.73; H2 -0.81 1.06 2.40; H3 0.25 1.53 0.56; H4 1.35 -0.16 2.33; H5 -0.76 -1.27 1.67; F6 0.23 2.73 0.54; Si(s) 0.41 -0.05 -0.84; Si(s) 0.59 3.36 -1.18; F(l) -1.76 1.77 -0.27; F(l) 1.41 4.72 -0.12; F(l) 2.80 2.50 1.17"}}, "doubts": ["Some of these results are doubtful; see the notes after them."], "notes_on_the_results": {"doubts": ["SiH4*, with the layer, moves an atom of the slab by about 1.42 Å, so it doesn't simply lie on the face as that was cut.", "F*, with the layer, moves an atom of the slab by about 1.23 Å, so it doesn't simply lie on the face as that was cut.", "HF*, with the layer, moves an atom of the slab by about 1.42 Å, so it doesn't simply lie on the face as that was cut.", "SiH3*, with the layer, moves an atom of the slab by about 1.49 Å, so it doesn't simply lie on the face as that was cut.", "In rev-vdW-DF2 2 of 3 starts of SiH3* on the clean face didn't stay as they were. The lowest of those became SiH2* + H*, 0.44 eV below the given state, which may be short-lived.", "The top, with the layer, moves an atom of the slab by about 1.12 Å, so it doesn't simply lie on the face as that was cut."]}, "run_times": ["a search for a fragment's layers with the learned potential PET-MAD (113 atoms): 4,293 s on 16 vCPUs (AMD EPYC).", "anneals by molecular dynamics, and relaxations with a learned potential, and not DFT (105 atoms): 107 s on one shared H100.", "relaxations with a learned potential, and not DFT (105 atoms): 2 s on one shared H100.", "rev-vdW-DF2 relaxation of a slab in our DFT code, 5 runs (105 atoms): 83 to 151 s each on 16 vCPUs (AMD EPYC, Intel Xeon).", "rev-vdW-DF2 single point on a slab in our DFT code, with a search for lower electronic states, 3 runs (105 to 111 atoms): 23 to 266 s each on 16 vCPUs (AMD EPYC).", "a search for a fragment's poses with the learned potential PET-MAD (89 atoms): 140 s on 16 vCPUs (AMD EPYC).", "a search for a step's saddles with the learned potential PET-MAD, 2 runs (90 to 111 atoms): 2,312 to 2,844 s each on 16 vCPUs (AMD EPYC).", "a search for a fragment's poses among spectators with the learned potential PET-MAD (110 atoms): 1,246 s on 16 vCPUs (Intel Xeon).", "rev-vdW-DF2 search for a saddle and its ends in our DFT code, with the learned potential PET-MAD choosing the steps (111 atoms): 397 s on 16 vCPUs (AMD EPYC).", "r²SCAN+rVV10 single point on a slab in our DFT code, with a search for lower electronic states, 2 runs (105 to 111 atoms): 124 to 163 s each on 16 vCPUs (AMD EPYC).", "optB88-vdW single point on a slab in our DFT code, with a search for lower electronic states, 2 runs (105 to 111 atoms): 51 to 139 s each on 16 vCPUs (AMD EPYC, Intel Xeon).", "RPBE single point on a slab in our DFT code, with a search for lower electronic states, 2 runs (105 to 111 atoms): 37 to 42 s each on 16 vCPUs (AMD EPYC, Intel Xeon).", "rev-vdW-DF2 force constants of an adsorbate by finite differences in our DFT code (111 atoms): 436 s on 16 vCPUs (AMD EPYC)."]}